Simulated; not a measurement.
{"material": "amorphous Zr₇₇Y₂₃ oxide", "nominal_atomic_percent": {"O": 65.34, "Y": 7.97, "Zr": 26.69}, "how_its_cells_were_made": "The learned potential PET-MAD-S 1.6 cooled 6 melts of about 100 atoms (starting temperature 3700 to 4400 K) at 97 to 290 K/ps, with its pressure corrected to DFT's, to 45% of their starting temperature, and then to 300 K in a few ps. VASP, in r²SCAN+rVV10 without spin, then relaxed each glass's atoms and volume at 0 K. Springs kept the hot anions from pairing. So fast a quench leaves more disorder than a real glass has, and the composition may really crystallise or unmix.", "cell": "Number 1 of 6. One cell's values scatter about the glass's.", "atoms_in_the_cell": {"O": 66, "Y": 8, "Zr": 27}, "structure": {"method": "A learned potential's quench, last relaxed in r²SCAN+rVV10 by our DFT code.", "cubic_cell_side_angstrom": 11.135, "positions_angstrom": {"O": [[9.37, 2.26, 3.34], [2.75, 10.25, 6.34], [10.11, 6.29, 10.56], [9.73, 5.15, 5.02], [8.34, 1.54, 8.67], [9.2, 7.79, 5.29], [4.43, 8.49, 7.73], [6.17, 10.05, 4.05], [3.94, 0.1, 3.9], [7.59, 0.2, 11.13], [0.82, 4.22, 0.48], [10.65, 5.04, 7.91], [9.78, 9.21, 10.48], [6.16, 9.21, 1.18], [9.32, 5.33, 1.68], [3.47, 5.4, 7.95], [4.58, 3.41, 6.54], [7.64, 4.52, 3.59], [2.36, 1.44, 7.7], [6.35, 5.33, 0.91], [3.04, 6.07, 4.88], [7.49, 2.85, 1.05], [8.13, 4.46, 6.95], [4.76, 7.36, 2.37], [2.51, 9.27, 2.55], [5.85, 6.36, 6.34], [2.12, 5.9, 1.94], [0.86, 7.92, 0.43], [7.07, 7.24, 3.94], [8.48, 10.55, 2.37], [5.98, 3.4, 8.93], [4.13, 8.62, 10.74], [0.68, 8.97, 4.93], [9.98, 1.42, 0.26], [3.87, 6.11, 10.85], [5.76, 1.95, 2.88], [5.57, 6.57, 9.13], [0.8, 1.25, 4.82], [8.16, 6.86, 8.18], [6.63, 9.5, 9.51], [8.41, 3.96, 9.91], [2.65, 3.36, 9.87], [7.27, 2.01, 5.48], [4.11, 3.43, 1.44], [10.99, 6.69, 3.11], [10.75, 7.76, 7.58], [4.12, 8.44, 4.61], [6.71, 9.25, 6.46], [1.53, 6.19, 9.45], [0.96, 11.11, 10.05], [7.51, 7.41, 11.06], [3.73, 10.96, 9.45], [9.82, 2.37, 6.46], [1.96, 1.06, 1.45], [5.37, 1.44, 10.45], [1.56, 3.76, 6.5], [0.21, 10.97, 7.39], [5.32, 0.47, 6.85], [8.8, 8.12, 2.32], [9.0, 9.98, 7.83], [0.12, 2.7, 8.81], [5.01, 4.63, 3.97], [9.0, 10.48, 5.2], [3.22, 2.61, 4.04], [4.23, 10.89, 1.26], [1.88, 8.72, 9.16]], "Y": [[1.84, 10.66, 4.3], [5.21, 1.75, 5.04], [2.2, 9.78, 0.36], [0.88, 2.07, 10.95], [9.9, 0.0, 9.43], [4.25, 1.96, 8.6], [1.85, 7.43, 3.66], [7.67, 0.22, 6.8]], "Zr": [[10.33, 9.35, 6.31], [2.85, 4.66, 0.53], [5.21, 6.6, 4.43], [6.65, 8.1, 8.12], [7.99, 9.23, 3.99], [9.35, 3.43, 8.19], [7.18, 2.23, 10.26], [5.4, 10.53, 10.68], [4.68, 9.49, 2.77], [3.71, 1.56, 2.27], [0.64, 1.8, 6.61], [5.49, 7.22, 0.48], [8.71, 1.33, 1.78], [5.52, 4.99, 7.76], [1.49, 4.43, 8.47], [8.94, 6.28, 3.5], [4.7, 9.7, 6.11], [9.43, 6.25, 6.79], [8.7, 3.28, 4.91], [3.16, 4.16, 5.27], [0.17, 6.09, 1.22], [11.12, 7.76, 9.66], [8.28, 5.53, 0.02], [3.41, 7.22, 9.12], [6.11, 3.87, 2.37], [8.23, 9.25, 0.69], [2.13, 10.59, 8.25]]}}, "density": {"method": "The volume that VASP's r²SCAN+rVV10 gave after the learned potential's quench.", "known_error": "It was 4% from the measured density (root mean square) in 45 oxide glasses and dense films.", "g_per_cm3": 5.09}, "thermal_conductivity": {"method": "Calculated by the harmonic theory of Allen and Feldman, in r²SCAN+rVV10 without spin, by our plane-wave PAW DFT code. That relaxed the cell's atoms again at its volume, to 0.003 eV/Å, and found its force constants by perturbation theory, at 500 eV and Γ. They were interpolated to 4×4×4 wavevectors, with the long-ranged forces of the Born charges. A mode's diffusivity sums its couplings to the others by the heat flux, and we gave that sum's delta function a Gaussian's standard deviation of 1.1 meV, which is four spacings of the lower half of the modes. The modes have Bose–Einstein statistics, and the structure is frozen at every temperature. Anharmonicity, the long free paths of sound waves, any electrons' heat and a film's interfaces are left out.", "known_error": "It usually reads low, and it failed its check on films. For about 55 bulk oxide glasses at room temperature, it gave a median 0.8 of the measured value, and 0.65 to 1.1 for eight in ten. About a quarter of those were measured as diffusivities, which we multiplied by our own heat capacities. For 19 oxide and nitride films the median was 0.8 too, but that range was 0.5 to 1.6, and it predicted the changes between one laboratory's films no better than assuming none. In–Zn and In–Ga–Zn oxides read 0.45 to 0.75, and no oxide of Hf or Zr could be checked. Other temperatures are nearly unchecked, and the cold values can be much lower still, as Si₃N₄'s was at 100 K.", "at_300_k_w_per_m_k": 0.928, "along_x_y_and_z_at_300_k_w_per_m_k": [0.855, 1.0, 0.925], "by_temperature_w_per_m_k": {"100 K": 0.469, "150 K": 0.651, "200 K": 0.779, "250 K": 0.867, "300 K": 0.928, "400 K": 1.0, "500 K": 1.04, "600 K": 1.07}}, "dielectric_response": {"method": "Perturbation theory in r²SCAN+rVV10 by our DFT code, on a shifted 2×2×2 mesh, with the ions' part from the harmonic modes at Γ. One soft mode can dominate that part in a cell.", "known_error": "These weren't themselves checked against measurements. In 356 oxide cells both constants were a median 2% above those of a method in VASP, whose static constant erred by about 25% against measured oxides. That one was 1.6 to 1.8 times too high for five of nine films with much La or Zr, and only 0.4 to 0.6 of the four highest measured constants, those of Nb₂O₅, SrTa₂O₆, LaLuO₃ and a bismuth borate.", "electronic_dielectric_constant": 4.26, "static_dielectric_constant": 19.8, "mean_born_charges_e": {"O": -2.53, "Y": 3.89, "Zr": 5.03}}, "notes_on_the_results": {"remarks": ["5 of the 6 melts showed Bragg peaks at first, and ended amorphous only when cooled again, faster."]}, "run_times": ["r²SCAN+rVV10 relaxation, perturbation theory with a field and Allen–Feldman sums in our DFT code (101 atoms): 649 s on 16 vCPUs (AMD EPYC)."]}